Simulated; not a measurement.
{"formula": "Sr2Zn4Ga", "space_group": "P2_1/m", "property": "optical response and colour of a metal", "method": {"name": "r²SCAN", "program": "dft", "known_error": "In our tests on 21 metals, its reflectance near 633 nm missed the measured one by 4 percentage points in the median, but by 19 to 28 in copper, TiN and AuAl₂, and in an earlier test by 38 in VN."}, "notes": ["The spectrum is that of independent particles, without local fields or spin–orbit coupling. The free electrons' damping isn't calculated, but taken as 0.1 eV. The transitions between bands are smeared by 0.1 eV, and their lifetimes, which would smooth peaks and dips, are left out.", "A reflectance is a flat surface's at normal incidence, and the colour is that of its mirror reflection in daylight. They and ε are means over polarisations. The film is free-standing and has that mean ε, and the sunlight is AM1.5G. The sphere is far smaller than the wavelength, and a value for a range is a mean over photon energy.", "The lowest plasmon is taken as the first energy at which ε₁ rises through zero with an ε₂ under 2, or under 5 if that zero is sharp. The strongest peak of energy loss can lie far higher. Over 8 eV ε₁ often grazes zero, so the plasmon can be many eV wide, and another zero could have counted. Its energy hasn't been tested against measurement."], "values": {"unscreened_plasma_energy_of_free_electrons_eV": 3.44, "least_unscreened_plasma_energy_over_polarisations_eV": 3.38, "polarisation_of_plasmon_and_onset": "none, as they are those of the mean ε", "lowest_plasmon_eV": 11.27, "interband_onset_eV": null, "reflectance_percent": {"450 nm": 58, "550 nm": 60, "633 nm": 60, "650 nm": 60}, "permittivity_at_633_nm": {"ε1": -5.8, "ε2": 18}, "interband_ε2": {"0.5 eV": 81, "0.75 eV": 66, "1 eV": 44, "1.25 eV": 31, "1.5 eV": 22, "2 eV": 18, "3 eV": 11, "5 eV": 3.8}, "plasmonic_quality_−ε1/ε2_at_633_nm": 0.33, "colour_CIELAB": {"L*": 82, "a*": 0, "b*": 2, "C*": 2}, "sunlight_absorbed_by_an_opaque_piece_percent": 35, "daylight_through_a_10_nm_film_percent": 26, "width_of_hyperbolic_range_eV": 0.0, "absorption_of_a_small_sphere_in_water_um2_per_um3": {"400 to 700 nm": 19, "700 to 1350 nm": 4.9}, "mean_interband_ε2_from_800_to_2500_nm": 48}, "structure": {"cell": {"a": 6.103, "b": 6.132, "c": 8.706, "beta": 106.02}, "sites": [["Sr", "2e", 0.1196, 0.25, 0.4019], ["Sr", "2e", 0.751, 0.25, 0.9796], ["Zn", "2e", 0.3011, 0.25, 0.0849], ["Zn", "2e", 0.6916, 0.25, 0.5946], ["Zn", "4f", 0.424, 0.5364, 0.6896], ["Ga", "2e", 0.1509, 0.25, 0.7807]], "relaxed_in": "r²SCAN", "starting_structure": "a calculated one from the Alexandria database"}, "ground_state": {"method": "r²SCAN", "program": "dft", "energy_above_hull_meV_per_atom": 48, "magnetic_order": "none"}, "notes_on_the_results": {"notes": ["The free electrons' plasma energy is 3.44 eV (3.5 at 34° from c, 3.4 along b and 3.4 at 18° from a). With the transitions between bands, the lowest plasmon lies at 11.27 eV, where the mean ε₁ rises through zero and ε₂, with the free electrons' part, is 0.52.", "The mean ε₂ of the transitions between bands is already over 1 at 0.3 eV, the lowest energy that is looked at, so no onset is given. A clear window, in which it stays under 1 just above the plasmon, is looked for only where the plasmon lies under 5 eV.", "At 633 nm, depending on the polarisation, the reflectance runs from 58 to 63%, a contrast of 5 points.", "The absorption of a small sphere of it in water has no strong, clear peak between 0.5 and 5 eV, but rises to 138 μm² per μm³ by 5 eV. The sphere's plasmon needs ε₁ near −3.5 and a small ε₂."]}, "run_times": {"this_property": ["r²SCAN single point with independent-particle optics (14 atoms, 200 k-points, 100-point k-mesh for the optics, 191 bands, k·p interpolation between the k-points): 56 s on 16 vCPUs (Intel Xeon)."]}}